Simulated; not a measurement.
{"formula": "Sc4PtGe3", "space_group": "Pmm2", "property": "orbital make-up of the electronic states", "method": {"name": "r²SCAN, with Löwdin's projections of the states", "program": "our DFT code", "known_error": "In our tests on 61 crystals, our DFT code and VASP agreed within 0.05 eV on a centre and 1 point on a share nine times in ten, but another choice of orbitals often changes a share by 10 to 60% of itself, and typically moves a centre by 0.1 eV, or by 0.3 for an early metal's d and 0.7 for a metal's p."}, "notes": ["Our DFT code projects the states on free atoms' orbitals, made orthogonal by Löwdin's method, and our own script averages over energy, so counts and shares are approximate.", "A shell's centre is the mean energy of the middle 80% of its filled states, over all its element's atoms, and its marks are the means around their 10% and 90% points. Its count includes its share of the bonds, so a formally empty shell has one too.", "Energies are from the Fermi level, and states are counted down to −12 eV, or −17 for Sc 3d, Ge 4s and Ge 4p. A shell may have gaps between its marks, so its centre is a mean and needn't be a level. Weight in a distant band can pull a mark far out, and the centre too.", "Densities of states are of both spins, and are converged to about 5%, except beside narrow peaks and in dips. Those at the Fermi level are averaged over about 0.1 eV, so beside a steep edge they take in its tail.", "The rest of the states lies in shells that aren't named, such as most elements' outer s, or in no orbital, as between the atoms. Most metals' empty p shells aren't projected on, so their neighbours' counts and shares take in part of that weight.", "The d shell of Sc is wide enough to take in part of the neighbours' states, so its weight in the filled states and at the Fermi level can be too high.", "These states are calculated without spin–orbit coupling, which would split Pt 5d."], "values": {"filled_shells": {"Sc 3d": {"electrons_per_atom": 1.8, "centre_eV": -1.98, "lower_mark_eV": -5.8, "upper_mark_eV": -0.3}, "Pt 5d": {"electrons_per_atom": 9.0, "centre_eV": -3.76, "lower_mark_eV": -4.6, "upper_mark_eV": -2.4}, "Ge 4s": {"electrons_per_atom": 1.4, "centre_eV": -8.89, "lower_mark_eV": -11.0, "upper_mark_eV": -4.9}, "Ge 4p": {"electrons_per_atom": 3.2, "centre_eV": -2.92, "lower_mark_eV": -6.0, "upper_mark_eV": -0.8}}, "states_at_the_fermi_level_per_eV_per_atom": 0.59, "mean_states_per_eV_per_atom_in_ranges_from_the_fermi_level": {"−1.5 to 0 eV": 0.57, "−0.3 to 0 eV": 0.52, "0 to 0.3 eV": 0.57, "0 to 1.5 eV": 0.63}, "shares_at_the_fermi_level_percent": {"Sc 3d": 65, "Ge 4p": 22, "Pt 5d": 4, "Ge 4s": 1, "the rest": 8}, "states_at_the_fermi_level_per_eV_per_atom_of_its_element": {"Sc 3d": 0.77, "Pt 5d": 0.17, "Ge 4s": 0.008, "Ge 4p": 0.35}}, "structure": {"cell": {"a": 3.901, "b": 3.867, "c": 10.163}, "sites": [["Sc", "1a", 0, 0, 0], ["Sc", "1b", 0, 0.5, 0.2809], ["Sc", "1c", 0.5, 0, 0.5086], ["Sc", "1d", 0.5, 0.5, 0.7811], ["Pt", "1a", 0, 0, 0.7323], ["Ge", "1b", 0, 0.5, 0.5535], ["Ge", "1c", 0.5, 0, 0.233], ["Ge", "1d", 0.5, 0.5, 0.0598]], "relaxed_in": "r²SCAN", "starting_structure": "a calculated one from the Alexandria database"}, "ground_state": {"method": "r²SCAN", "program": "our DFT code", "energy_above_hull_meV_per_atom": 37, "magnetic_order": "none"}, "notes_on_the_results": {"notes": ["Within 1.5 eV of the Fermi level the density of states, per eV and atom and averaged over about 0.1 eV, is highest (1.02) at +1.05 eV. Within 1.5 eV of the Fermi level it is lowest (0.33) at +0.55 eV."]}, "run_times": {"this_property": ["Our DFT code, r²SCAN single point with density of states (8 atoms, 324 k-points, 2,023-point k-mesh for the density of states): 31 s on 16 vCPUs (AMD EPYC)."]}}